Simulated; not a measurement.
{"material": "amorphous GeO₂ on 4H-SiC", "family": "amorphous insulators on GaN and silicon carbide", "design": {"channel": "4H-SiC", "host": "Ge", "guest": null, "share": 0.3, "nitrogen": 0}, "what": "one periodic stack of amorphous GeO₂ and 4H-SiC(0001), with two interfaces", "formula": "C120Ge35H24O82Si120", "method": "Quenched from the melt with the learned potential PET-MAD, and partly relaxed in r²SCAN with the channel's inner planes held. The barriers use this stack's line-up, HSE06 edges for the channel, and dielectric-dependent PBE0 edges for the vibrating glass. The channel is two mirrored halves, whose backs are capped with hydrogen and face each other across a gap.", "check_against_measurements": {"summary": "Barriers for holes were compared with 18 photoemission values from three groups, mostly of simple oxides on GaN. A change of insulator within one group's values was 0.63 eV off, against 1.03 eV for predicting no change, but among the metal oxides alone it was hardly better than predicting no change. Barriers for electrons failed the same check (1.6 eV off, no better than no change), and oxynitrides, the interface's own dipole and the other properties are unchecked.", "properties": {"barrier for holes": {"bar": "missed, with an error in a change of 0.63 eV, where 0.5 was allowed and predicting no change gives 1.03", "least_change_taken_as_resolved": "0.65 eV"}}, "failed": {"barrier for electrons": "an error in a change of 1.63 eV, against a bar of 0.50 and 1.60 for predicting no change"}}, "known_limit": "Against 12 measured cases on GaN and SiC, ten of this method's conduction edges were within about 0.8 eV, as often high as low. MgO's was about 3 eV too low, and that of an oxide of Al and Ti 1.5 eV too high. So a change in the barrier for electrons between insulators was no better than predicting none.", "caveats": ["By our own rule, a cell is partly crystallised if its cations' strongest Bragg peak is over half a perfect crystal's. Glassy ones have 0.15 to 0.4 of it, and some lie between.", "The hybrid's gaps of these glasses can miss those of real films by about 2 eV either way. Silica's is 9.9 eV against a measured 8.9 (Afanas'ev and Stesmans, 2000), and MgO's barriers on GaN are 2.3 eV for holes and 0.1 for electrons, against a measured 1.2 and 2.8 (Supardan and colleagues, 2019)."], "quench_ps": 14.1, "partly_crystallised": false, "strongest_bragg_peak_of_the_cations": 0.216, "barriers_ev": {"electrons": -0.446, "holes": 3.954}, "r2scan_gap_at_one_k_point_ev": 1.678, "largest_force_left_ev_angstrom": 0.066, "structure_from_learned_potential": {"lattice_angstrom": [[9.228, 5.328, 0.0], [-9.228, 5.328, 0.0], [0.0, 0.0, 46.18]], "sites_fractional": [["Si", 0.9986, 0.4981, 0.5935], ["Si", 0.1603, 0.8293, 0.5944], ["Si", 0.9963, 0.9931, 0.5934], ["Si", 0.1681, 0.3326, 0.5928], ["Si", 0.3323, 0.6678, 0.5929], ["Si", 0.3282, 0.1644, 0.5936], ["Si", 0.4976, 0.4996, 0.5919], ["Si", 0.6617, 0.8364, 0.5961], ["Si", 0.5023, 0.9986, 0.5955], ["Si", 0.6645, 0.3323, 0.5934], ["Si", 0.8295, 0.6642, 0.5923], ["Si", 0.8386, 0.1677, 0.5943], ["C", 0.1642, 0.6662, 0.5801], ["C", 0.3321, 0.9977, 0.5818], ["C", 0.1624, 0.1629, 0.5796], ["C", 0.3323, 0.5003, 0.5794], ["C", 0.4983, 0.8337, 0.5796], ["C", 0.4969, 0.3307, 0.5795], ["C", 0.6645, 0.6691, 0.5801], ["C", 0.8323, 0.9985, 0.5807], ["C", 0.6687, 0.1669, 0.5812], ["C", 0.8315, 0.4981, 0.5795], ["C", 0.9971, 0.8297, 0.5793], ["C", 0.0019, 0.3337, 0.5798], ["Si", 0.1662, 0.6669, 0.5392], ["Si", 0.3333, 0.9993, 0.5399], ["Si", 0.1656, 0.1658, 0.5389], ["Si", 0.3332, 0.5002, 0.5387], ["Si", 0.5, 0.8337, 0.5393], ["Si", 0.4994, 0.3325, 0.5389], ["Si", 0.6663, 0.6679, 0.5392], ["Si", 0.8328, 0.9995, 0.5396], ["Si", 0.667, 0.1665, 0.5397], ["Si", 0.833, 0.4995, 0.5389], ["Si", 0.9995, 0.8327, 0.5388], ["Si", 0.0001, 0.3332, 0.539], ["C", 0.1667, 0.5, 0.5254], ["C", 0.3333, 0.8333, 0.5254], ["C", 0.1667, 1.0, 0.5254], ["C", 0.3333, 0.3333, 0.5254], ["C", 0.5, 0.6667, 0.5254], ["C", 0.5, 0.1667, 0.5254], ["C", 0.6667, 0.5, 0.5254], ["C", 0.8333, 0.8333, 0.5254], ["C", 0.6667, 1.0, 0.5254], ["C", 0.8333, 0.3333, 0.5254], ["C", 0.0, 0.6667, 0.5254], ["C", 0.0, 0.1667, 0.5254], ["Si", 0.1667, 0.5, 0.4844], ["Si", 0.3333, 0.8333, 0.4844], ["Si", 0.1667, 1.0, 0.4844], ["Si", 0.3333, 0.3333, 0.4844], ["Si", 0.5, 0.6667, 0.4844], ["Si", 0.5, 0.1667, 0.4844], ["Si", 0.6667, 0.5, 0.4844], ["Si", 0.8333, 0.8333, 0.4844], ["Si", 0.6667, 1.0, 0.4844], ["Si", 0.8333, 0.3333, 0.4844], ["Si", 0.0, 0.6667, 0.4844], ["Si", 0.0, 0.1667, 0.4844], ["C", 0.1667, 0.6667, 0.4707], ["C", 0.3333, 0.0, 0.4707], ["C", 0.1667, 0.1667, 0.4707], ["C", 0.3333, 0.5, 0.4707], ["C", 0.5, 0.8333, 0.4707], ["C", 0.5, 0.3333, 0.4707], ["C", 0.6667, 0.6667, 0.4707], ["C", 0.8333, 0.0, 0.4707], ["C", 0.6667, 0.1667, 0.4707], ["C", 0.8333, 0.5, 0.4707], ["C", 0.0, 0.8333, 0.4707], ["C", 0.0, 0.3333, 0.4707], ["Si", 0.1667, 0.6667, 0.4298], ["Si", 0.3333, 0.0, 0.4298], ["Si", 0.1667, 0.1667, 0.4298], ["Si", 0.3333, 0.5, 0.4298], ["Si", 0.5, 0.8333, 0.4298], ["Si", 0.5, 0.3333, 0.4298], ["Si", 0.6667, 0.6667, 0.4298], ["Si", 0.8333, 0.0, 0.4298], ["Si", 0.6667, 0.1667, 0.4298], ["Si", 0.8333, 0.5, 0.4298], ["Si", 0.0, 0.8333, 0.4298], ["Si", 0.0, 0.3333, 0.4298], ["C", 1.0, 0.5, 0.4163], ["C", 0.1667, 0.8333, 0.4163], ["C", 0.0, 0.0, 0.4163], ["C", 0.1667, 0.3333, 0.4163], ["C", 0.3333, 0.6667, 0.4163], ["C", 0.3333, 0.1667, 0.4163], ["C", 0.5, 0.5, 0.4163], ["C", 0.6667, 0.8333, 0.4163], ["C", 0.5, 1.0, 0.4163], ["C", 0.6667, 0.3333, 0.4163], ["C", 0.8333, 0.6667, 0.4163], ["C", 0.8333, 0.1667, 0.4163], ["Si", 1.0, 0.5, 0.3753], ["Si", 0.1667, 0.8333, 0.3753], ["Si", 0.0, 0.0, 0.3753], ["Si", 0.1667, 0.3333, 0.3753], ["Si", 0.3333, 0.6667, 0.3753], ["Si", 0.3333, 0.1667, 0.3753], ["Si", 0.5, 0.5, 0.3753], ["Si", 0.6667, 0.8333, 0.3753], ["Si", 0.5, 1.0, 0.3753], ["Si", 0.6667, 0.3333, 0.3753], ["Si", 0.8333, 0.6667, 0.3753], ["Si", 0.8333, 0.1667, 0.3753], ["C", 0.1667, 0.6667, 0.3617], ["C", 0.3333, 0.0, 0.3617], ["C", 0.1667, 0.1667, 0.3617], ["C", 0.3333, 0.5, 0.3617], ["C", 0.5, 0.8333, 0.3617], ["C", 0.5, 0.3333, 0.3617], ["C", 0.6667, 0.6667, 0.3617], ["C", 0.8333, 0.0, 0.3617], ["C", 0.6667, 0.1667, 0.3617], ["C", 0.8333, 0.5, 0.3617], ["C", 0.0, 0.8333, 0.3617], ["C", 0.0, 0.3333, 0.3617], ["H", 0.1667, 0.6667, 0.3385], ["H", 0.3333, 0.0, 0.3385], ["H", 0.1667, 0.1667, 0.3385], ["H", 0.3333, 0.5, 0.3385], ["H", 0.5, 0.8333, 0.3385], ["H", 0.5, 0.3333, 0.3385], ["H", 0.6667, 0.6667, 0.3385], ["H", 0.8333, 0.0, 0.3385], ["H", 0.6667, 0.1667, 0.3385], ["H", 0.8333, 0.5, 0.3385], ["H", 0.0, 0.8333, 0.3385], ["H", 0.0, 0.3333, 0.3385], ["Si", 0.0054, 0.5063, 0.0004], ["Si", 0.164, 0.8346, 0.9995], ["Si", 0.0037, 0.0008, 0.9989], ["Si", 0.1688, 0.3382, 0.0013], ["Si", 0.339, 0.6756, 0.9995], ["Si", 0.3353, 0.1771, 0.9993], ["Si", 0.5044, 0.5065, 0.0018], ["Si", 0.6677, 0.8412, 0.0002], ["Si", 0.502, 0.0056, 0.0005], ["Si", 0.6687, 0.339, 0.0004], ["Si", 0.8338, 0.6698, 0.0016], ["Si", 0.8434, 0.1808, 0.9966], ["C", 0.1709, 0.6724, 0.0134], ["C", 0.3329, 0.0062, 0.0121], ["C", 0.1674, 0.1698, 0.0136], ["C", 0.3362, 0.5061, 0.0134], ["C", 0.502, 0.8395, 0.0148], ["C", 0.5021, 0.3376, 0.0145], ["C", 0.6691, 0.6742, 0.0145], ["C", 0.8388, 0.009, 0.0113], ["C", 0.6724, 0.1729, 0.0122], ["C", 0.8365, 0.5037, 0.0142], ["C", 0.0002, 0.8357, 0.0142], ["C", 0.0036, 0.3393, 0.0139], ["Si", 0.1676, 0.6678, 0.0543], ["Si", 0.333, 0.0011, 0.0538], ["Si", 0.1666, 0.1667, 0.0544], ["Si", 0.3338, 0.5013, 0.0545], ["Si", 0.5001, 0.8341, 0.0548], ["Si", 0.5001, 0.3335, 0.0548], ["Si", 0.6671, 0.6682, 0.0549], ["Si", 0.8346, 0.0023, 0.0535], ["Si", 0.6683, 0.1677, 0.0538], ["Si", 0.8339, 0.5004, 0.0547], ["Si", 0.0, 0.8338, 0.0547], ["Si", 0.9999, 0.3337, 0.0545], ["C", 0.1667, 0.5, 0.068], ["C", 0.3333, 0.8333, 0.068], ["C", 0.1667, 1.0, 0.068], ["C", 0.3333, 0.3333, 0.068], ["C", 0.5, 0.6667, 0.068], ["C", 0.5, 0.1667, 0.068], ["C", 0.6667, 0.5, 0.068], ["C", 0.8333, 0.8333, 0.068], ["C", 0.6667, 1.0, 0.068], ["C", 0.8333, 0.3333, 0.068], ["C", 0.0, 0.6667, 0.068], ["C", 0.0, 0.1667, 0.068], ["Si", 0.1667, 0.5, 0.109], ["Si", 0.3333, 0.8333, 0.109], ["Si", 0.1667, 1.0, 0.109], ["Si", 0.3333, 0.3333, 0.109], ["Si", 0.5, 0.6667, 0.109], ["Si", 0.5, 0.1667, 0.109], ["Si", 0.6667, 0.5, 0.109], ["Si", 0.8333, 0.8333, 0.109], ["Si", 0.6667, 1.0, 0.109], ["Si", 0.8333, 0.3333, 0.109], ["Si", 0.0, 0.6667, 0.109], ["Si", 0.0, 0.1667, 0.109], ["C", 0.1667, 0.6667, 0.1227], ["C", 0.3333, 0.0, 0.1227], ["C", 0.1667, 0.1667, 0.1227], ["C", 0.3333, 0.5, 0.1227], ["C", 0.5, 0.8333, 0.1227], ["C", 0.5, 0.3333, 0.1227], ["C", 0.6667, 0.6667, 0.1227], ["C", 0.8333, 0.0, 0.1227], ["C", 0.6667, 0.1667, 0.1227], ["C", 0.8333, 0.5, 0.1227], ["C", 0.0, 0.8333, 0.1227], ["C", 0.0, 0.3333, 0.1227], ["Si", 0.1667, 0.6667, 0.1636], ["Si", 0.3333, 0.0, 0.1636], ["Si", 0.1667, 0.1667, 0.1636], ["Si", 0.3333, 0.5, 0.1636], ["Si", 0.5, 0.8333, 0.1636], ["Si", 0.5, 0.3333, 0.1636], ["Si", 0.6667, 0.6667, 0.1636], ["Si", 0.8333, 0.0, 0.1636], ["Si", 0.6667, 0.1667, 0.1636], ["Si", 0.8333, 0.5, 0.1636], ["Si", 0.0, 0.8333, 0.1636], ["Si", 0.0, 0.3333, 0.1636], ["C", 1.0, 0.5, 0.1771], ["C", 0.1667, 0.8333, 0.1771], ["C", 0.0, 0.0, 0.1771], ["C", 0.1667, 0.3333, 0.1771], ["C", 0.3333, 0.6667, 0.1771], ["C", 0.3333, 0.1667, 0.1771], ["C", 0.5, 0.5, 0.1771], ["C", 0.6667, 0.8333, 0.1771], ["C", 0.5, 1.0, 0.1771], ["C", 0.6667, 0.3333, 0.1771], ["C", 0.8333, 0.6667, 0.1771], ["C", 0.8333, 0.1667, 0.1771], ["Si", 1.0, 0.5, 0.2181], ["Si", 0.1667, 0.8333, 0.2181], ["Si", 0.0, 0.0, 0.2181], ["Si", 0.1667, 0.3333, 0.2181], ["Si", 0.3333, 0.6667, 0.2181], ["Si", 0.3333, 0.1667, 0.2181], ["Si", 0.5, 0.5, 0.2181], ["Si", 0.6667, 0.8333, 0.2181], ["Si", 0.5, 1.0, 0.2181], ["Si", 0.6667, 0.3333, 0.2181], ["Si", 0.8333, 0.6667, 0.2181], ["Si", 0.8333, 0.1667, 0.2181], ["C", 0.1667, 0.6667, 0.2317], ["C", 0.3333, 0.0, 0.2317], ["C", 0.1667, 0.1667, 0.2317], ["C", 0.3333, 0.5, 0.2317], ["C", 0.5, 0.8333, 0.2317], ["C", 0.5, 0.3333, 0.2317], ["C", 0.6667, 0.6667, 0.2317], ["C", 0.8333, 0.0, 0.2317], ["C", 0.6667, 0.1667, 0.2317], ["C", 0.8333, 0.5, 0.2317], ["C", 0.0, 0.8333, 0.2317], ["C", 0.0, 0.3333, 0.2317], ["H", 0.1667, 0.6667, 0.2549], ["H", 0.3333, 0.0, 0.2549], ["H", 0.1667, 0.1667, 0.2549], ["H", 0.3333, 0.5, 0.2549], ["H", 0.5, 0.8333, 0.2549], ["H", 0.5, 0.3333, 0.2549], ["H", 0.6667, 0.6667, 0.2549], ["H", 0.8333, 0.0, 0.2549], ["H", 0.6667, 0.1667, 0.2549], ["H", 0.8333, 0.5, 0.2549], ["H", 0.0, 0.8333, 0.2549], ["H", 0.0, 0.3333, 0.2549], ["O", 0.6813, 0.7884, 0.91], ["O", 0.6459, 0.5438, 0.6781], ["O", 0.4844, 0.8971, 0.8012], ["Ge", 0.2329, 0.0281, 0.7745], ["Ge", 0.2322, 0.433, 0.8271], ["Ge", 0.5476, 0.1131, 0.7155], ["O", 0.5944, 0.693, 0.8047], ["O", 0.475, 0.8178, 0.6796], ["Ge", 0.6104, 0.9624, 0.6584], ["O", 0.9949, 0.4902, 0.6283], ["O", 0.8535, 0.3981, 0.9159], ["O", 0.5742, 0.2938, 0.7203], ["Ge", 0.1151, 0.7006, 0.7598], ["Ge", 0.5555, 0.7987, 0.8871], ["O", 0.5476, 0.4661, 0.7693], ["O", 0.3566, 0.6942, 0.9641], ["O", 0.5149, 0.0012, 0.6305], ["Ge", 0.731, 0.72, 0.8281], ["O", 0.5294, 0.3549, 0.8313], ["O", 0.3341, 0.2006, 0.9637], ["O", 0.506, 0.8918, 0.9127], ["O", 0.1098, 0.4332, 0.9125], ["O", 0.7787, 0.0087, 0.6766], ["O", 0.6548, 0.8474, 0.9651], ["Ge", 0.0046, 0.4879, 0.6657], ["O", 0.1992, 0.98, 0.678], ["O", 0.8493, 0.6074, 0.8724], ["Ge", 0.7195, 0.1935, 0.7749], ["Ge", 0.2077, 0.092, 0.8928], ["Ge", 0.0521, 0.8846, 0.6535], ["O", 0.6608, 0.3468, 0.6291], ["O", 0.9927, 0.9737, 0.6292], ["O", 0.1616, 0.0645, 0.8055], ["O", 0.0005, 0.5792, 0.7921], ["O", 0.0167, 0.5106, 0.9653], ["O", 0.8669, 0.2142, 0.9609], ["Ge", 0.5068, 0.8533, 0.9488], ["Ge", 0.2443, 0.2475, 0.652], ["Ge", 0.9277, 0.1626, 0.6634], ["O", 0.6761, 0.2789, 0.8721], ["O", 0.6676, 0.3538, 0.965], ["O", 0.8163, 0.6521, 0.6281], ["Ge", 0.4502, 0.3303, 0.7979], ["O", 0.3813, 0.6473, 0.8818], ["Ge", 0.8364, 0.4386, 0.8803], ["O", 0.2142, 0.9706, 0.9169], ["O", 0.8208, 0.6592, 0.9662], ["O", 0.3836, 0.304, 0.6779], ["O", 0.4071, 0.6651, 0.765], ["O", 0.3084, 0.1597, 0.6289], ["O", 0.0801, 0.7929, 0.8352], ["O", 0.9265, 0.7976, 0.6824], ["O", 0.0839, 0.7551, 0.7262], ["Ge", 0.4371, 0.5341, 0.7509], ["O", 0.6614, 0.6844, 0.863], ["O", 0.3854, 0.2213, 0.8836], ["O", 0.1796, 0.3345, 0.6283], ["Ge", 0.3288, 0.6693, 0.6649], ["O", 0.7065, 0.3541, 0.7768], ["O", 0.5018, 0.4941, 0.6275], ["O", 0.899, 0.2735, 0.7627], ["O", 0.0861, 0.0311, 0.8644], ["O", 0.5462, 0.5981, 0.7197], ["Ge", 0.6636, 0.4225, 0.7466], ["O", 0.3171, 0.5072, 0.6755], ["Ge", 0.5078, 0.229, 0.8583], ["O", 0.9328, 0.7911, 0.9141], ["Ge", 0.5695, 0.0082, 0.831], ["Ge", 0.8193, 0.6217, 0.6951], ["O", 0.6139, 0.9134, 0.8559], ["O", 0.0155, 0.9901, 0.9637], ["O", 0.1401, 0.817, 0.9646], ["O", 0.3729, 0.4367, 0.9195], ["Ge", 0.6569, 0.4991, 0.6423], ["Ge", 0.0617, 0.8853, 0.9402], ["O", 0.2185, 0.8567, 0.78], ["O", 0.3026, 0.6203, 0.8234], ["O", 0.0826, 0.1492, 0.6719], ["O", 0.8533, 0.1737, 0.6294], ["Ge", 0.0266, 0.4276, 0.7801], ["O", 0.7902, 0.6046, 0.8148], ["O", 0.4115, 0.1737, 0.7786], ["O", 0.1667, 0.3397, 0.9657], ["O", 0.0649, 0.3545, 0.8099], ["O", 0.7131, 0.1522, 0.812], ["O", 0.3272, 0.6677, 0.6276], ["O", 0.5014, 0.9991, 0.9653], ["O", 0.2222, 0.3697, 0.8619], ["Ge", 0.7643, 0.6891, 0.8962], ["O", 0.6252, 0.0789, 0.7468], ["O", 0.3037, 0.3837, 0.7322], ["O", 0.5161, 0.506, 0.9665], ["O", 0.603, 0.1078, 0.6814], ["O", 0.9519, 0.4716, 0.849], ["Ge", 0.4084, 0.4525, 0.6984], ["O", 0.1618, 0.6437, 0.6772], ["Ge", 0.1928, 0.9401, 0.7144], ["Ge", 0.45, 0.7225, 0.8007], ["Ge", 0.668, 0.5069, 0.9505], ["O", 0.4444, 0.056, 0.844], ["O", 0.978, 0.3279, 0.6806], ["Ge", 0.9449, 0.6123, 0.83], ["O", 0.3677, 0.9873, 0.7249], ["O", 0.6661, 0.516, 0.9136], ["O", 0.3255, 0.3903, 0.8004], ["O", 0.8, 0.5874, 0.733], ["O", 0.1334, 0.8155, 0.6299], ["O", 0.859, 0.4988, 0.6793], ["O", 0.1495, 0.0303, 0.742], ["Ge", 0.2708, 0.4729, 0.8947], ["Ge", 0.2645, 0.2896, 0.9423], ["O", 0.6512, 0.8489, 0.6307], ["Ge", 0.0523, 0.9413, 0.8319], ["Ge", 0.9726, 0.3766, 0.9391], ["O", 0.1409, 0.1763, 0.9159], ["O", 0.8752, 0.8963, 0.8235], ["O", 0.1346, 0.5493, 0.7524]]}, "structure_after_r2scan": {"lattice_angstrom": [[9.228, 5.328, 0.0], [-9.228, 5.328, 0.0], [0.0, 0.0, 46.18]], "sites_fractional": [["Si", 0.9982, 0.4961, 0.5934], ["Si", 0.16, 0.8266, 0.5939], ["Si", 0.9957, 0.9904, 0.5931], ["Si", 0.168, 0.3304, 0.5926], ["Si", 0.3319, 0.6648, 0.5927], ["Si", 0.3284, 0.1617, 0.5931], ["Si", 0.4974, 0.4979, 0.5918], ["Si", 0.6616, 0.8337, 0.5953], ["Si", 0.5017, 0.9962, 0.5952], ["Si", 0.6644, 0.331, 0.5934], ["Si", 0.8297, 0.6625, 0.592], ["Si", 0.838, 0.1656, 0.5941], ["C", 0.1642, 0.6637, 0.5801], ["C", 0.3319, 0.9954, 0.5816], ["C", 0.1621, 0.1607, 0.5796], ["C", 0.3321, 0.4981, 0.5794], ["C", 0.4975, 0.8312, 0.5796], ["C", 0.4966, 0.3289, 0.5795], ["C", 0.6645, 0.6669, 0.58], ["C", 0.8321, 0.9967, 0.5806], ["C", 0.6682, 0.1652, 0.5813], ["C", 0.8318, 0.4966, 0.5795], ["C", 0.9968, 0.8278, 0.5791], ["C", 0.0017, 0.3319, 0.58], ["Si", 0.1662, 0.6664, 0.5391], ["Si", 0.3333, 0.9988, 0.5397], ["Si", 0.1654, 0.1654, 0.5388], ["Si", 0.3332, 0.4998, 0.5387], ["Si", 0.4997, 0.8331, 0.5391], ["Si", 0.4993, 0.3322, 0.5388], ["Si", 0.6662, 0.6675, 0.5391], ["Si", 0.833, 0.9992, 0.5394], ["Si", 0.667, 0.1664, 0.5396], ["Si", 0.8331, 0.4993, 0.5388], ["Si", 0.9993, 0.8323, 0.5386], ["Si", 0.0003, 0.333, 0.539], ["C", 0.1667, 0.5, 0.5254], ["C", 0.3333, 0.8333, 0.5254], ["C", 0.1667, 1.0, 0.5254], ["C", 0.3333, 0.3333, 0.5254], ["C", 0.5, 0.6667, 0.5254], ["C", 0.5, 0.1667, 0.5254], ["C", 0.6667, 0.5, 0.5254], ["C", 0.8333, 0.8333, 0.5254], ["C", 0.6667, 1.0, 0.5254], ["C", 0.8333, 0.3333, 0.5254], ["C", 0.0, 0.6667, 0.5254], ["C", 0.0, 0.1667, 0.5254], ["Si", 0.1667, 0.5, 0.4844], ["Si", 0.3333, 0.8333, 0.4844], ["Si", 0.1667, 1.0, 0.4844], ["Si", 0.3333, 0.3333, 0.4844], ["Si", 0.5, 0.6667, 0.4844], ["Si", 0.5, 0.1667, 0.4844], ["Si", 0.6667, 0.5, 0.4844], ["Si", 0.8333, 0.8333, 0.4844], ["Si", 0.6667, 1.0, 0.4844], ["Si", 0.8333, 0.3333, 0.4844], ["Si", 0.0, 0.6667, 0.4844], ["Si", 0.0, 0.1667, 0.4844], ["C", 0.1667, 0.6667, 0.4707], ["C", 0.3333, 0.0, 0.4707], ["C", 0.1667, 0.1667, 0.4707], ["C", 0.3333, 0.5, 0.4707], ["C", 0.5, 0.8333, 0.4707], ["C", 0.5, 0.3333, 0.4707], ["C", 0.6667, 0.6667, 0.4707], ["C", 0.8333, 0.0, 0.4707], ["C", 0.6667, 0.1667, 0.4707], ["C", 0.8333, 0.5, 0.4707], ["C", 0.0, 0.8333, 0.4707], ["C", 0.0, 0.3333, 0.4707], ["Si", 0.1667, 0.6667, 0.4298], ["Si", 0.3333, 0.0, 0.4298], ["Si", 0.1667, 0.1667, 0.4298], ["Si", 0.3333, 0.5, 0.4298], ["Si", 0.5, 0.8333, 0.4298], ["Si", 0.5, 0.3333, 0.4298], ["Si", 0.6667, 0.6667, 0.4298], ["Si", 0.8333, 0.0, 0.4298], ["Si", 0.6667, 0.1667, 0.4298], ["Si", 0.8333, 0.5, 0.4298], ["Si", 0.0, 0.8333, 0.4298], ["Si", 0.0, 0.3333, 0.4298], ["C", 1.0, 0.5, 0.4163], ["C", 0.1667, 0.8333, 0.4163], ["C", 0.0, 0.0, 0.4163], ["C", 0.1667, 0.3333, 0.4163], ["C", 0.3333, 0.6667, 0.4163], ["C", 0.3333, 0.1667, 0.4163], ["C", 0.5, 0.5, 0.4163], ["C", 0.6667, 0.8333, 0.4163], ["C", 0.5, 1.0, 0.4163], ["C", 0.6667, 0.3333, 0.4163], ["C", 0.8333, 0.6667, 0.4163], ["C", 0.8333, 0.1667, 0.4163], ["Si", 1.0, 0.5, 0.3753], ["Si", 0.1667, 0.8333, 0.3753], ["Si", 0.0, 0.0, 0.3753], ["Si", 0.1667, 0.3333, 0.3753], ["Si", 0.3333, 0.6667, 0.3753], ["Si", 0.3333, 0.1667, 0.3753], ["Si", 0.5, 0.5, 0.3753], ["Si", 0.6667, 0.8333, 0.3753], ["Si", 0.5, 1.0, 0.3753], ["Si", 0.6667, 0.3333, 0.3753], ["Si", 0.8333, 0.6667, 0.3753], ["Si", 0.8333, 0.1667, 0.3753], ["C", 0.1667, 0.6667, 0.3617], ["C", 0.3333, 0.0, 0.3617], ["C", 0.1667, 0.1667, 0.3617], ["C", 0.3333, 0.5, 0.3617], ["C", 0.5, 0.8333, 0.3617], ["C", 0.5, 0.3333, 0.3617], ["C", 0.6667, 0.6667, 0.3617], ["C", 0.8333, 0.0, 0.3617], ["C", 0.6667, 0.1667, 0.3617], ["C", 0.8333, 0.5, 0.3617], ["C", 0.0, 0.8333, 0.3617], ["C", 0.0, 0.3333, 0.3617], ["H", 0.1667, 0.6667, 0.3385], ["H", 0.3333, 0.0, 0.3385], ["H", 0.1667, 0.1667, 0.3385], ["H", 0.3333, 0.5, 0.3385], ["H", 0.5, 0.8333, 0.3385], ["H", 0.5, 0.3333, 0.3385], ["H", 0.6667, 0.6667, 0.3385], ["H", 0.8333, 0.0, 0.3385], ["H", 0.6667, 0.1667, 0.3385], ["H", 0.8333, 0.5, 0.3385], ["H", 0.0, 0.8333, 0.3385], ["H", 0.0, 0.3333, 0.3385], ["Si", 0.0038, 0.5032, 0.0005], ["Si", 0.1611, 0.8309, 0.9993], ["Si", 0.0015, 0.9973, 0.9986], ["Si", 0.1662, 0.3338, 0.0011], ["Si", 0.3364, 0.6723, 0.9996], ["Si", 0.3338, 0.1727, 0.9996], ["Si", 0.5026, 0.5032, 0.0016], ["Si", 0.6659, 0.8378, 0.9999], ["Si", 0.4999, 0.0032, 0.0006], ["Si", 0.6674, 0.336, 0.0008], ["Si", 0.8325, 0.6672, 0.0015], ["Si", 0.8394, 0.1756, 0.9974], ["C", 0.1691, 0.6697, 0.0133], ["C", 0.3308, 0.0024, 0.0121], ["C", 0.1655, 0.1664, 0.0134], ["C", 0.334, 0.5027, 0.0129], ["C", 0.5006, 0.8369, 0.0146], ["C", 0.5005, 0.3348, 0.0144], ["C", 0.6676, 0.6715, 0.0141], ["C", 0.8367, 0.0052, 0.0112], ["C", 0.6697, 0.1698, 0.0125], ["C", 0.8356, 0.5015, 0.0141], ["C", 0.9984, 0.8332, 0.0141], ["C", 0.0017, 0.336, 0.0138], ["Si", 0.1673, 0.6674, 0.0543], ["Si", 0.3324, 0.0003, 0.0539], ["Si", 0.1661, 0.166, 0.0544], ["Si", 0.3334, 0.5007, 0.0544], ["Si", 0.4999, 0.8336, 0.0547], ["Si", 0.4998, 0.3331, 0.0548], ["Si", 0.6668, 0.6678, 0.0548], ["Si", 0.8342, 0.0014, 0.0535], ["Si", 0.6678, 0.1672, 0.0541], ["Si", 0.8339, 0.5002, 0.0547], ["Si", 0.9996, 0.8333, 0.0546], ["Si", 0.9998, 0.3332, 0.0545], ["C", 0.1667, 0.5, 0.068], ["C", 0.3333, 0.8333, 0.068], ["C", 0.1667, 1.0, 0.068], ["C", 0.3333, 0.3333, 0.068], ["C", 0.5, 0.6667, 0.068], ["C", 0.5, 0.1667, 0.068], ["C", 0.6667, 0.5, 0.068], ["C", 0.8333, 0.8333, 0.068], ["C", 0.6667, 1.0, 0.068], ["C", 0.8333, 0.3333, 0.068], ["C", 0.0, 0.6667, 0.068], ["C", 0.0, 0.1667, 0.068], ["Si", 0.1667, 0.5, 0.109], ["Si", 0.3333, 0.8333, 0.109], ["Si", 0.1667, 1.0, 0.109], ["Si", 0.3333, 0.3333, 0.109], ["Si", 0.5, 0.6667, 0.109], ["Si", 0.5, 0.1667, 0.109], ["Si", 0.6667, 0.5, 0.109], ["Si", 0.8333, 0.8333, 0.109], ["Si", 0.6667, 1.0, 0.109], ["Si", 0.8333, 0.3333, 0.109], ["Si", 0.0, 0.6667, 0.109], ["Si", 0.0, 0.1667, 0.109], ["C", 0.1667, 0.6667, 0.1227], ["C", 0.3333, 0.0, 0.1227], ["C", 0.1667, 0.1667, 0.1227], ["C", 0.3333, 0.5, 0.1227], ["C", 0.5, 0.8333, 0.1227], ["C", 0.5, 0.3333, 0.1227], ["C", 0.6667, 0.6667, 0.1227], ["C", 0.8333, 0.0, 0.1227], ["C", 0.6667, 0.1667, 0.1227], ["C", 0.8333, 0.5, 0.1227], ["C", 0.0, 0.8333, 0.1227], ["C", 0.0, 0.3333, 0.1227], ["Si", 0.1667, 0.6667, 0.1636], ["Si", 0.3333, 0.0, 0.1636], ["Si", 0.1667, 0.1667, 0.1636], ["Si", 0.3333, 0.5, 0.1636], ["Si", 0.5, 0.8333, 0.1636], ["Si", 0.5, 0.3333, 0.1636], ["Si", 0.6667, 0.6667, 0.1636], ["Si", 0.8333, 0.0, 0.1636], ["Si", 0.6667, 0.1667, 0.1636], ["Si", 0.8333, 0.5, 0.1636], ["Si", 0.0, 0.8333, 0.1636], ["Si", 0.0, 0.3333, 0.1636], ["C", 1.0, 0.5, 0.1771], ["C", 0.1667, 0.8333, 0.1771], ["C", 0.0, 0.0, 0.1771], ["C", 0.1667, 0.3333, 0.1771], ["C", 0.3333, 0.6667, 0.1771], ["C", 0.3333, 0.1667, 0.1771], ["C", 0.5, 0.5, 0.1771], ["C", 0.6667, 0.8333, 0.1771], ["C", 0.5, 1.0, 0.1771], ["C", 0.6667, 0.3333, 0.1771], ["C", 0.8333, 0.6667, 0.1771], ["C", 0.8333, 0.1667, 0.1771], ["Si", 1.0, 0.5, 0.2181], ["Si", 0.1667, 0.8333, 0.2181], ["Si", 0.0, 0.0, 0.2181], ["Si", 0.1667, 0.3333, 0.2181], ["Si", 0.3333, 0.6667, 0.2181], ["Si", 0.3333, 0.1667, 0.2181], ["Si", 0.5, 0.5, 0.2181], ["Si", 0.6667, 0.8333, 0.2181], ["Si", 0.5, 1.0, 0.2181], ["Si", 0.6667, 0.3333, 0.2181], ["Si", 0.8333, 0.6667, 0.2181], ["Si", 0.8333, 0.1667, 0.2181], ["C", 0.1667, 0.6667, 0.2317], ["C", 0.3333, 0.0, 0.2317], ["C", 0.1667, 0.1667, 0.2317], ["C", 0.3333, 0.5, 0.2317], ["C", 0.5, 0.8333, 0.2317], ["C", 0.5, 0.3333, 0.2317], ["C", 0.6667, 0.6667, 0.2317], ["C", 0.8333, 0.0, 0.2317], ["C", 0.6667, 0.1667, 0.2317], ["C", 0.8333, 0.5, 0.2317], ["C", 0.0, 0.8333, 0.2317], ["C", 0.0, 0.3333, 0.2317], ["H", 0.1667, 0.6667, 0.2549], ["H", 0.3333, 0.0, 0.2549], ["H", 0.1667, 0.1667, 0.2549], ["H", 0.3333, 0.5, 0.2549], ["H", 0.5, 0.8333, 0.2549], ["H", 0.5, 0.3333, 0.2549], ["H", 0.6667, 0.6667, 0.2549], ["H", 0.8333, 0.0, 0.2549], ["H", 0.6667, 0.1667, 0.2549], ["H", 0.8333, 0.5, 0.2549], ["H", 0.0, 0.8333, 0.2549], ["H", 0.0, 0.3333, 0.2549], ["O", 0.6604, 0.7651, 0.9073], ["O", 0.6483, 0.535, 0.6786], ["O", 0.4559, 0.8592, 0.8026], ["Ge", 0.21, 0.9971, 0.7743], ["Ge", 0.2402, 0.409, 0.829], ["Ge", 0.5409, 0.0902, 0.7149], ["O", 0.6445, 0.7338, 0.8024], ["O", 0.4802, 0.8113, 0.6789], ["Ge", 0.6126, 0.9553, 0.6571], ["O", 0.9905, 0.4873, 0.6284], ["O", 0.8492, 0.3962, 0.9171], ["O", 0.554, 0.2643, 0.7223], ["Ge", 0.1037, 0.6783, 0.7584], ["Ge", 0.5281, 0.7794, 0.8882], ["O", 0.5316, 0.4281, 0.7717], ["O", 0.3525, 0.6906, 0.9639], ["O", 0.5131, 0.9949, 0.6302], ["Ge", 0.7345, 0.7055, 0.831], ["O", 0.5292, 0.3338, 0.8335], ["O", 0.3331, 0.1914, 0.9637], ["O", 0.5025, 0.8892, 0.9133], ["O", 0.0843, 0.3935, 0.912], ["O", 0.7796, 0.0028, 0.676], ["O", 0.6518, 0.8432, 0.9645], ["Ge", 0.0072, 0.482, 0.6655], ["O", 0.192, 0.9659, 0.6771], ["O", 0.8485, 0.5948, 0.8723], ["Ge", 0.7164, 0.1683, 0.7745], ["Ge", 0.228, 0.0818, 0.8938], ["Ge", 0.0432, 0.8701, 0.6527], ["O", 0.6611, 0.3474, 0.6291], ["O", 0.991, 0.9677, 0.6291], ["O", 0.0918, 0.9983, 0.8], ["O", 0.9966, 0.5599, 0.7915], ["O", 0.0165, 0.5042, 0.9652], ["O", 0.8578, 0.2035, 0.9614], ["Ge", 0.5026, 0.8503, 0.9495], ["Ge", 0.2411, 0.2371, 0.651], ["Ge", 0.9283, 0.1561, 0.6628], ["O", 0.6942, 0.2656, 0.8697], ["O", 0.6677, 0.3492, 0.9652], ["O", 0.8174, 0.652, 0.6281], ["Ge", 0.4422, 0.2928, 0.8008], ["O", 0.3478, 0.6349, 0.8865], ["Ge", 0.8432, 0.4303, 0.8807], ["O", 0.1965, 0.937, 0.9153], ["O", 0.8204, 0.656, 0.9657], ["O", 0.3785, 0.2944, 0.6776], ["O", 0.3887, 0.6146, 0.7707], ["O", 0.3094, 0.1538, 0.6285], ["O", 0.0939, 0.7766, 0.8361], ["O", 0.9228, 0.7829, 0.6826], ["O", 0.0703, 0.7368, 0.7254], ["Ge", 0.4183, 0.4906, 0.7533], ["O", 0.6322, 0.6309, 0.8618], ["O", 0.4149, 0.2061, 0.8908], ["O", 0.1787, 0.3289, 0.6283], ["Ge", 0.3309, 0.6649, 0.6646], ["O", 0.6978, 0.3255, 0.777], ["O", 0.5024, 0.4944, 0.6277], ["O", 0.8999, 0.2503, 0.765], ["O", 0.1768, 0.0609, 0.8574], ["O", 0.5329, 0.5587, 0.7228], ["Ge", 0.6541, 0.3975, 0.747], ["O", 0.3156, 0.5036, 0.6772], ["Ge", 0.518, 0.2134, 0.8614], ["O", 0.9157, 0.7886, 0.9129], ["Ge", 0.5534, 0.9798, 0.8305], ["Ge", 0.8192, 0.6072, 0.696], ["O", 0.5917, 0.879, 0.8553], ["O", 0.0118, 0.9838, 0.9631], ["O", 0.1312, 0.8081, 0.9645], ["O", 0.3638, 0.4249, 0.92], ["Ge", 0.6571, 0.4995, 0.6422], ["Ge", 0.0459, 0.869, 0.9399], ["O", 0.2111, 0.833, 0.7781], ["O", 0.3612, 0.5939, 0.8303], ["O", 0.0819, 0.1409, 0.6716], ["O", 0.8513, 0.1685, 0.6294], ["Ge", 0.0279, 0.4122, 0.7798], ["O", 0.8041, 0.6062, 0.8137], ["O", 0.3891, 0.1284, 0.7841], ["O", 0.1595, 0.3267, 0.9653], ["O", 0.0807, 0.3644, 0.811], ["O", 0.7021, 0.113, 0.8107], ["O", 0.3258, 0.6575, 0.6276], ["O", 0.4997, 0.9975, 0.9654], ["O", 0.2129, 0.3474, 0.8641], ["Ge", 0.749, 0.6695, 0.8948], ["O", 0.623, 0.0577, 0.7459], ["O", 0.2808, 0.355, 0.7327], ["O", 0.5152, 0.5013, 0.9662], ["O", 0.6045, 0.1, 0.681], ["O", 0.9617, 0.4653, 0.85], ["Ge", 0.3911, 0.4314, 0.6995], ["O", 0.1636, 0.6402, 0.6767], ["Ge", 0.1898, 0.9209, 0.7129], ["Ge", 0.4691, 0.7051, 0.8028], ["Ge", 0.6669, 0.5009, 0.9508], ["O", 0.4448, 0.0418, 0.8454], ["O", 0.9851, 0.3228, 0.6798], ["Ge", 0.9505, 0.6007, 0.8301], ["O", 0.3621, 0.9546, 0.7224], ["O", 0.6606, 0.502, 0.9138], ["O", 0.3023, 0.3316, 0.8027], ["O", 0.7912, 0.5631, 0.734], ["O", 0.1307, 0.8079, 0.6293], ["O", 0.8628, 0.4848, 0.682], ["O", 0.1564, 0.0195, 0.74], ["Ge", 0.2538, 0.4537, 0.8962], ["Ge", 0.2594, 0.2759, 0.9428], ["O", 0.6517, 0.8443, 0.6301], ["Ge", 0.0608, 0.9222, 0.8348], ["Ge", 0.9615, 0.3639, 0.9404], ["O", 0.1478, 0.1595, 0.9149], ["O", 0.8821, 0.8695, 0.8435], ["O", 0.1262, 0.5292, 0.7507]]}, "definitions": "The barrier for holes is the channel's valence edge less the insulator's, and that for electrons is the insulator's conduction edge less the channel's. By our own rule, the glass's valence edge passes over one filled level for every 20 anions, which in oxides usually puts it 0.2 to 0.7 eV under the highest, and with nitrogen can put it further. Its conduction edge passes over up to as many empty levels that are spread over fewer than ten atoms.", "run_times": ["r²SCAN and HSE06 on the channel's crystal (8 atoms): 8 s on 16 vCPUs (Intel Xeon).", "melt, quench and vibrations of the glass with PET-MAD, 6 runs (114 atoms): 2,234 to 2,953 s each on 4 vCPUs (AMD EPYC).", "r²SCAN relaxation of the glass in the DFT code, 6 runs (114 atoms): 148 to 634 s each on 16 vCPUs (AMD EPYC, Intel Xeon).", "levels of the glass in the DFT code, once with HSE06 and twice with dielectric-dependent PBE0, 6 runs (114 atoms): 408 to 4,064 s each on 16 vCPUs (AMD EPYC, Intel Xeon).", "melt and quench of the insulator on the channel with PET-MAD, 10 runs (285 atoms): 1,454 to 3,726 s each on 16 vCPUs (AMD EPYC).", "r²SCAN relaxation of the stack in the DFT code, 10 runs (381 atoms): 184 to 346 s each on 16 vCPUs (AMD EPYC)."]}